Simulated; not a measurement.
{"formula": "Bi3TeSe2", "space_group": "P-3m1", "property": "relaxed structure and formation energy", "method": {"name": "r²SCAN+rVV10", "program": "dft", "known_error": "On layered crystals in our tests, it missed measured formation enthalpies by 0.08 eV per atom and volumes by 1.9% on average. Its competing phases and elements may have used any of our builds. Put on one zero, their energies agreed within 0.13 meV per atom in nine of ten, but about one magnetic run in fifty ended in another state."}, "notes": ["The values with spin–orbit coupling rest on a further run, with no atom moved. All the others leave it out. In our tests on four compounds of Pb, formation energies lay 0.12 eV per atom below measured enthalpies on average without the coupling, and 0.03 below with it.", "The hull is built from a list of measured and predicted phases of these elements, in the same method. Most of those were relaxed by a learned potential and then loosely by DFT, which in a few left the potential's cell as it was.", "Without spin–orbit coupling, which lowers free atoms of Tl, Pb, Bi and Po, the cohesive energy is too high.", "A label such as Bi1 counts that element's sites, in the structure's order.", "The formation energy is relative to rhombohedral Bi, trigonal Te and trigonal Se.", "Its two gaps alone don't show whether spin–orbit coupling has inverted the bands."], "caution": "Some of these results are doubtful; see the notes after them.", "values": {"formation_energy_eV_per_atom": -0.292, "energy_above_hull_meV_per_atom": 34, "cohesive_energy_eV_per_atom": 2.88, "band_gap_eV": 0.0, "states_at_fermi_level_per_eV_per_atom": 0.03, "unenhanced_sommerfeld_coefficient_mJ_per_K2_per_mol_of_atoms": 0.06, "density_g_per_cm3": 8.0, "volume_Å3_per_atom": 31.56, "magnetic_order": "none", "formation_energy_with_spin_orbit_eV_per_atom": -0.225, "band_gap_with_spin_orbit_eV": 0.06, "dimensions_of_bonding": 2, "is_polar": false, "nearest_neighbours_Å": {"Bi–Se": 2.88, "Bi–Bi": 3.01, "Bi–Te": 3.23}, "neighbours": {"Bi1": "3 Se at 2.88 Å and 3 Te at 3.25 Å [BiSe₃Te₃ octahedron, angles 83 to 96°]", "Bi2": "3 Se at 2.89 Å and 3 Te at 3.23 Å [BiSe₃Te₃ octahedron, angles 83 to 96°]", "Bi3": "3 Bi at 3.01 Å and 3 Se at 3.56 Å", "Te": "6 Bi (3 at 3.23 and 3 at 3.25 Å)", "Se1": "6 Bi (3 at 2.89 and 3 at 3.56 Å)", "Se2": "3 Bi at 2.88 Å"}, "lowest_mixture_of_other_formulas": [{"formula": "Bi2Se3", "space_group": "R-3m", "share_of_atoms": 0.417, "formation_energy_eV_per_atom": -0.439, "structure_is_from": "the Materials Project"}, {"formula": "Bi2Te2Se", "space_group": "R-3m", "share_of_atoms": 0.417, "formation_energy_eV_per_atom": -0.343, "structure_is_from": "the Materials Project"}, {"formula": "Bi", "share_of_atoms": 0.167}], "energy_above_that_mixture_meV_per_atom": 34}, "structure": {"cell": {"a": 4.292, "c": 23.739}, "sites": [["Bi", "2c", 0, 0, 0.1176], ["Bi", "2d", "1/3", "2/3", 0.2934], ["Bi", "2d", "1/3", "2/3", 0.536], ["Te", "2d", "1/3", "2/3", 0.7939], ["Se", "2c", 0, 0, 0.3565], ["Se", "2d", "1/3", "2/3", 0.056]], "relaxed_in": "r²SCAN+rVV10", "before_relaxation": {"source": "a calculated one from the Open Quantum Materials Database", "space_group": "P-3m1", "cell": {"a": 4.336, "c": 24.072}, "sites": [["Bi", "2c", 0, 0, 0.1219], ["Bi", "2d", "1/3", "2/3", 0.2968], ["Bi", "2d", "1/3", "2/3", 0.5361], ["Te", "2d", "1/3", "2/3", 0.7898], ["Se", "2c", 0, 0, 0.3597], ["Se", "2d", "1/3", "2/3", 0.0609]]}}, "notes_on_the_results": {"notes": ["DFT reaches this structure both by itself and after a learned potential has taken the relaxation's first steps. No distortion of lower symmetry was looked for, except any that an order of spins or orbitals brings, so the crystal may be unstable against one.", "The states at the Fermi level are averaged over about 0.1 eV. Its bands overlap so little that this average may be what gives it most of them, so they and the Sommerfeld coefficient are only rough.", "Through its 3 Te and 3 Se, Bi1 shares edges with 9 Bi, and corners with 3 Bi (Bi–Te–Bi 180°). Through its 3 Te and 3 Se, Bi2 shares edges with 12 Bi, and corners with 6 Bi (Bi–Se/Te–Bi 165 to 180°). Through its 3 Se, Bi3 shares edges with 3 Bi, and corners with 9 Bi (Bi–Se–Bi 74 to 165°).", "The strongest bonds, judged by their lengths, form layers, and the shortest contact between those is Bi–Se at 3.56 Å.", "Another structure of this formula, one from OQMD in space group P-3m1 too but with its atoms arranged differently, lies 31 meV per atom below the crystal. That structure has a formation energy of −0.323 eV per atom and 31.7 Å³ per atom, and is listed with 12 atoms in its primitive cell. On its own mesh of k-points, that structure's gap is zero in r²SCAN+rVV10.", "No moments survive from a start with parallel spins.", "It has no gap, as the valence and conduction bands overlap, by at least 0.07 eV.", "Its bands, in r²SCAN+rVV10, touch or overlap only slightly, and that functional can close a real gap."]}, "run_times": {"relaxation_and_ground_state": ["The learned potential PET-MAD, first guess at the structure, which DFT may not use (12 atoms): 11 s on 4 vCPUs (Intel Xeon).", "r²SCAN+rVV10 single point, 3 runs (12 atoms): from 11 s to 13 s (both of those: 27 k-points, spin-polarised) on 4 vCPUs (AMD EPYC), summing to 36 s.", "r²SCAN+rVV10 single point (12 atoms, 144 k-points, spin-polarised, light settings): 8 s on 16 vCPUs (AMD EPYC).", "r²SCAN+rVV10 relaxation, 3 runs (12 atoms): from 9 s (36 k-points, 6 steps) to 17 s (144 k-points, 7 steps) on 16 vCPUs (AMD EPYC), summing to 40 s.", "r²SCAN+rVV10 relaxation (12 atoms, 27 k-points, 5 steps): 11 s on 4 vCPUs (AMD EPYC).", "r²SCAN+rVV10 single point with band energies, 3 runs (12 atoms, 144 k-points): from 7 s (bands at 11 k-points) to 23 s (bands at 232 k-points) on 16 vCPUs (AMD EPYC), summing to 42 s.", "r²SCAN+rVV10 single point with density of states (12 atoms, 98 k-points, 784-point k-mesh for the density of states): 17 s on 16 vCPUs (AMD EPYC).", "r²SCAN+rVV10+SOC single point with density of states (12 atoms, 98 k-points, 784-point k-mesh for the density of states): 3.4 min on 16 vCPUs (AMD EPYC).", "r²SCAN+rVV10+SOC single point with band energies, 2 runs (12 atoms, 98 k-points): 25 s (bands at 10 k-points) and 37 s (with a search for the band edges over many further k-points) on 16 vCPUs (AMD EPYC).", "Together these used 1.7 vCPU-hours."]}}